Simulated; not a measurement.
{"formula": "Gd2O2IBr", "space_group": "P4mm", "property": "relaxed structure and formation energy", "method": {"name": "r²SCAN+rVV10", "program": "dft", "known_error": "On layered crystals in our tests, it missed measured formation enthalpies by 0.08 eV per atom and volumes by 1.9% on average. Its competing phases and elements may have used any of our builds. Put on one zero, their energies agreed within 0.13 meV per atom in nine of ten, but about one magnetic run in fifty ended in another state."}, "notes": ["A learned potential took the relaxation's first steps, and DFT finished it. No distortion of lower symmetry was looked for, except any that an order of spins or orbitals brings, so the crystal may be unstable against one.", "The values with spin–orbit coupling rest on a further run, with no atom moved and the spins started along c. All the others leave it out.", "The hull is built from a list of measured and predicted phases of these elements, in the same method. Most of those were relaxed by a learned potential and then loosely by DFT, which in a few left the potential's cell as it was.", "A label such as Gd1 counts that element's sites, in the structure's order.", "Our list of phases has no other structure of this formula, so none was compared.", "The gap in r²SCAN+rVV10 is typically 20 to 30% too narrow, by our tests.", "With spin–orbit coupling a gap in r²SCAN+rVV10 is usually too narrow, so it needn't be nearer the real one than the gap without.", "r²SCAN+rVV10 can choose the wrong magnetic order, or give one to a crystal that really has none."], "caution": "Some of these results are doubtful; see the notes after them.", "structure": {"cell": {"a": 3.922, "c": 8.688}, "sites": [["Gd", "1a", 0, 0, 0], ["Gd", "1b", 0.5, 0.5, 0.2627], ["O", "2c", 0.5, 0, 0.1321], ["I", "1a", 0, 0, 0.4798], ["Br", "1b", 0.5, 0.5, 0.817]], "relaxed_in": "r²SCAN+rVV10", "before_relaxation": {"source": "a calculated one, made by putting other elements into a structure from the Materials Project or the Crystallography Open Database and relaxing it with the learned potential PET-OMat", "space_group": "P4mm", "cell": {"a": 3.954, "c": 9.42}, "sites": [["Gd", "1a", 0, 0, 0], ["Gd", "1b", 0.5, 0.5, 0.2437], ["O", "2c", 0.5, 0, 0.1222], ["I", "1a", 0, 0, 0.4471], ["Br", "1b", 0.5, 0.5, 0.8238]]}}, "values": {"formation_energy_eV_per_atom": -3.101, "energy_above_hull_meV_per_atom": 5, "cohesive_energy_eV_per_atom": 5.97, "band_gap_eV": 3.48, "gap_is_direct": false, "least_direct_gap_eV": 3.63, "density_g_per_cm3": 6.87, "volume_Å3_per_atom": 22.28, "magnetic_order": "ferrimagnetic", "kind_of_order_is_decided_in_this_method": false, "net_moment_μB_per_formula_unit": 0.0, "formation_energy_with_spin_orbit_eV_per_atom": -3.095, "band_gap_with_spin_orbit_eV": 3.24, "dimensions_of_bonding": 2, "is_polar": true, "nearest_neighbours_Å": {"Gd–O": 2.27, "Gd–Br": 3.2, "Gd–I": 3.35}, "neighbours": {"Gd1": "4 O at 2.27 Å and 4 Br at 3.20 Å", "Gd2": "4 O at 2.27 Å and 4 I at 3.35 Å [GdO₄I₄ square antiprism]", "O": "4 Gd at 2.27 Å", "I": "4 Gd at 3.35 Å", "Br": "4 Gd at 3.20 Å"}, "shortest_distances_of_other_pairs_Å": {"Gd–Gd": 3.59}, "lowest_mixture_of_other_formulas": [{"formula": "GdOBr", "space_group": "P4/nmm", "share_of_atoms": 0.5, "formation_energy_eV_per_atom": -3.216, "structure_is_from": "the Materials Project"}, {"formula": "GdOI", "space_group": "P4/nmm", "share_of_atoms": 0.5, "formation_energy_eV_per_atom": -2.996, "structure_is_by_analogy": true}], "energy_above_that_mixture_meV_per_atom": 5}, "notes_on_the_results": {"notes": ["Through its 4 O and 4 Br, Gd1 shares faces with 4 Gd, edges with 4 Gd, and corners with 4 Gd. Through its 4 O and 4 I, Gd2 shares faces with 4 Gd, edges with 4 Gd, and corners with 4 Gd.", "The strongest bonds, judged by their lengths, form layers, and the shortest contact between those is I–Br at 4.03 Å.", "The formation energy is relative to ferromagnetic hcp Gd, O₂ molecules, solid I₂ and solid Br₂.", "The magnetic order is undecided, since the lowest states are too close to rank with confidence. Its opposed Gd moments are equal, as in an antiferromagnet, and it counts as ferrimagnetic only because no symmetry relates their sites.", "The band gap is indirect, from R to Γ. Both edges of the gap belong to the spin of the negative moments. The least direct gap within one spin lies at R."]}, "run_times": {"relaxation_and_ground_state": ["r²SCAN+rVV10 single point, 13 runs (spin-polarised): from 11 s (6 atoms, 64 k-points, light settings) to 28 s (24 atoms, 16 k-points, light settings) on 4 vCPUs (Intel Xeon), summing to 4.0 min.", "r²SCAN+rVV10 single point, 2 runs (12 atoms, 108 k-points, spin-polarised, light settings): 11 to 30 s each on 16 vCPUs (Intel Xeon).", "r²SCAN+rVV10 relaxation, 4 runs (6 atoms, 64 k-points, spin-polarised): from 18 s (2 steps) to 39 s (7 steps) on 4 vCPUs (Intel Xeon), summing to 1.8 min.", "r²SCAN+rVV10 relaxation, 4 runs (spin-polarised): from 11 s (6 atoms, 392 k-points, 2 steps) to 32 s (6 atoms, 294 k-points, 2 steps) on 16 vCPUs (Intel Xeon), summing to 75 s.", "r²SCAN+rVV10 single point with band energies (6 atoms, 392 k-points, bands at 64 k-points, spin-polarised): 14 s on 16 vCPUs (Intel Xeon).", "r²SCAN+rVV10 single point with band energies, 3 runs (6 atoms, spin-polarised): from 14 s (75 k-points, bands at 13 k-points) to 39 s (392 k-points, bands at 15 k-points) on 4 vCPUs (Intel Xeon), summing to 85 s.", "r²SCAN+rVV10+SOC single point with band energies (6 atoms, 75 k-points, bands at 13 k-points): 25 s on 4 vCPUs (Intel Xeon).", "r²SCAN+rVV10+SOC single point with band energies (6 atoms, 75 k-points, with a search for the band edges over many further k-points): 9 s on 16 vCPUs (Intel Xeon).", "Together these used 68 vCPU-minutes."]}}